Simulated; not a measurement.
{"formula": "SrRhBi", "space_group": "P2_1/c", "property": "orbital make-up of the electronic states", "method": {"name": "r²SCAN+rVV10, with Löwdin's projections of the states", "program": "our DFT code", "known_error": "In our tests on 61 crystals, our DFT code and VASP agreed within 0.05 eV on a centre and 1 point on a share nine times in ten, but another choice of orbitals often changes a share by 10 to 60% of itself, and typically moves a centre by 0.1 eV, or by 0.3 for an early metal's d and 0.7 for a metal's p."}, "notes": ["Our DFT code projects the states on free atoms' orbitals, made orthogonal by Löwdin's method, and our own script averages over energy, so counts and shares are approximate.", "A shell's centre is the mean energy of the middle 80% of its filled states, over all its element's atoms, and its marks are the means around their 10% and 90% points. Its count includes its share of the bonds, so a formally empty shell has one too.", "Energies are from the Fermi level, and states are counted down to −12 eV, or −17 for Bi 6s and Bi 6p. A shell may have gaps between its marks, so its centre is a mean and needn't be a level. Weight in a distant band can pull a mark far out, and the centre too.", "Densities of states are of both spins, and are converged to about 5%, except beside narrow peaks and in dips. Those at the Fermi level are averaged over about 0.1 eV, so beside a steep edge they take in its tail.", "The rest of the states lies in shells that aren't named, such as most elements' outer s, or in no orbital, as between the atoms. Most metals' empty p shells aren't projected on, so their neighbours' counts and shares take in part of that weight.", "The empty d shell of Sr is projected on for the shares, and not for the counts.", "The d shell of Sr is wide enough to take in part of the neighbours' states, so its weight at the Fermi level can be too high.", "These states are calculated without spin–orbit coupling, which would split Bi 6p."], "values": {"filled_shells": {"Rh 4d": {"electrons_per_atom": 8.7, "centre_eV": -2.06, "lower_mark_eV": -3.8, "upper_mark_eV": -1.0}, "Bi 6s": {"electrons_per_atom": 1.7, "centre_eV": -11.37, "lower_mark_eV": -11.9, "upper_mark_eV": -8.3}, "Bi 6p": {"electrons_per_atom": 3.8, "centre_eV": -3.09, "lower_mark_eV": -4.5, "upper_mark_eV": -0.8}}, "states_at_the_fermi_level_per_eV_per_atom": 0.25, "mean_states_per_eV_per_atom_in_ranges_from_the_fermi_level": {"−1.5 to 0 eV": 0.76, "−0.3 to 0 eV": 0.22, "0 to 0.3 eV": 0.25, "0 to 1.5 eV": 0.46}, "shares_at_the_fermi_level_percent": {"Rh 4d": 38, "Bi 6p": 29, "Sr 4d": 18, "Bi 6s": 3, "the rest": 11}, "states_at_the_fermi_level_per_eV_per_atom_of_its_element": {"Sr 4d": 0.14, "Rh 4d": 0.29, "Bi 6s": 0.022, "Bi 6p": 0.22}}, "structure": {"cell": {"a": 6.777, "b": 6.818, "c": 8.454, "beta": 123.52}, "sites": [["Sr", "4e", 0.2126, 0.139, 0.4209], ["Rh", "4e", 0.3712, 0.5934, 0.321], ["Bi", "4e", 0.2522, 0.6318, 0.5682]], "relaxed_in": "r²SCAN+rVV10", "starting_structure": "a calculated one from the Alexandria database"}, "ground_state": {"method": "r²SCAN+rVV10", "program": "our DFT code", "energy_above_hull_meV_per_atom": 62, "magnetic_order": "none"}, "notes_on_the_results": {"notes": ["Within 1.5 eV of the Fermi level the density of states, per eV and atom and averaged over about 0.1 eV, is highest (2.15) at the lower end of that range. Within 1.5 eV of the Fermi level it is lowest (0.21) at −0.10 eV."]}, "run_times": {"this_property": ["Our DFT code, r²SCAN+rVV10 single point with density of states, 2 runs (12 atoms, 150 k-points, 10×10×10 k-mesh for the density of states): 63 to 70 s each on 16 vCPUs (AMD EPYC).", "Of these, the runs added for the analysis of the shells (methods run: r²SCAN+rVV10) used 19 vCPU-minutes.", "Of these, the runs added for the analysis of the Fermi level (methods run: r²SCAN+rVV10) used 17 vCPU-minutes.", "A calculation may also rest on runs that weren't added for it."]}}